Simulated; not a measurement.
{"formula": "CaBiSbO6", "space_group": "P-31c", "property": "Mössbauer parameters", "of": {"nucleus": "121Sb"}, "method": {"name": "r²SCAN", "program": "dft", "known_error": "In our tests its isomer shifts missed 16 measured ones by 0.5 mm/s on average, and its quadrupole couplings missed 83 measured ones of various elements, three of them Sb's, by 10% in the median."}, "notes": ["The parameters are for atoms at rest. Velocities are for the γ ray of 37.13 keV. The coupling is eQVzz, for the ground level's tabulated quadrupole moment Q of −543 mb (Stone, IAEA, INDC(NDS)-0833, 2021).", "The isomer shift is against InSb, from the density at the nucleus by a straight line that is fitted to the measured shifts of 16 sites. In our tests that line put InSb itself at +0.47 mm/s, and not at zero. How well it ranks similar crystals hasn't been tested.", "Spin–orbit coupling is left out, which can move the gradients at and beside Bi and Sb. In our tests it moved some heavy elements' by next to nothing, and Bi's in Bi₂Se₃ by over half.", "The remaining notes are on the crystal's structure and ground state.", "The gap in r²SCAN is typically 20 to 30% too narrow, by our tests."], "structure": {"cell": {"a": 5.399, "c": 10.014}, "sites": [["Ca", "2b", 0, 0, 0], ["Bi", "2c", "1/3", "2/3", 0.25], ["Sb", "2d", "2/3", "1/3", 0.25], ["O", "12i", 0.0154, 0.3719, 0.6386]], "relaxed_in": "r²SCAN", "starting_structure": "a calculated one from the Alexandria database"}, "values": {"sites": {"Sb": {"isomer_shift_mm_per_s": 7.9, "quadrupole_coupling_mm_per_s": -1.78, "Vzz_1e21_V_per_m2": 4.07, "asymmetry": 0, "Vzz_axis": "along c"}}}, "ground_state": {"method": "r²SCAN", "program": "dft", "energy_above_hull_meV_per_atom": 40, "magnetic_order": "none"}, "notes_on_the_results": {"notes": ["By Löwdin's projections, Sb's valence shell holds 1.00 s and 1.77 p electrons, of which the p orbital along the axis of Vzz holds 0.58 electrons, and the two across it 0.60 each on average. These counts move charge from anions to cations, so they compare only between sites with like neighbours, and to about 0.03 electron. In our tests an imbalance of under 0.2 electron followed the gradient poorly. In a few test crystals an s electron was worth about −19 mm/s of shift, and a p electron +1."]}, "run_times": {"this_property": ["r²SCAN single point with electric field gradients (18 atoms, 196 k-points): 13 s on 4 vCPUs (AMD EPYC).", "r²SCAN single point (18 atoms, 196 k-points): 19 s on 4 vCPUs (AMD EPYC).", "Together these used 2.1 vCPU-minutes."]}}